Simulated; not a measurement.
{"material": "amorphous Mg₁O₀.₆₁N₀.₂₆ on GaN", "family": "amorphous insulators on GaN and silicon carbide", "design": {"channel": "GaN", "host": "Mg", "guest": null, "share": 0.1, "nitrogen": 0.3}, "what": "one periodic stack of amorphous Mg₁O₀.₆₁N₀.₂₆ and GaN(0001), with two interfaces", "formula": "Ga120Mg78H18N142O54", "method": "Quenched from the melt with the learned potential PET-MAD, and partly relaxed in r²SCAN with the channel's inner planes held. The barriers use this stack's line-up, HSE06 edges for the channel, and dielectric-dependent PBE0 edges for the vibrating glass. The channel is two mirrored halves, whose backs are capped with hydrogen and face each other across a gap.", "check_against_measurements": {"summary": "Barriers for holes were compared with 18 photoemission values from three groups, mostly of simple oxides on GaN. A change of insulator within one group's values was 0.63 eV off, against 1.03 eV for predicting no change, but among the metal oxides alone it was hardly better than predicting no change. Barriers for electrons failed the same check (1.6 eV off, no better than no change), and oxynitrides, the interface's own dipole and the other properties are unchecked.", "properties": {"barrier for holes": {"bar": "missed, with an error in a change of 0.63 eV, where 0.5 was allowed and predicting no change gives 1.03", "least_change_taken_as_resolved": "0.65 eV"}}, "failed": {"barrier for electrons": "an error in a change of 1.63 eV, against a bar of 0.50 and 1.60 for predicting no change"}}, "known_limit": "Against 12 measured cases on GaN and SiC, ten of this method's conduction edges were within about 0.8 eV, as often high as low. MgO's was about 3 eV too low, and that of an oxide of Al and Ti 1.5 eV too high. So a change in the barrier for electrons between insulators was no better than predicting none.", "caveats": ["By our own rule, a cell is partly crystallised if its cations' strongest Bragg peak is over half a perfect crystal's. Glassy ones have 0.15 to 0.4 of it, and some lie between.", "The hybrid's gaps of these glasses can miss those of real films by about 2 eV either way. Silica's is 9.9 eV against a measured 8.9 (Afanas'ev and Stesmans, 2000), and MgO's barriers on GaN are 2.3 eV for holes and 0.1 for electrons, against a measured 1.2 and 2.8 (Supardan and colleagues, 2019)."], "why_null": "On GaN, this method put the conduction edge about 3 eV too low for MgO, and 1.5 eV too high for an oxide of Al and Ti, so it gives no barrier for electrons for insulators like those.", "against_photoemission": "This very pair wasn't compared. In the check's MgO on GaN, the insulator's conduction edge over the channel's valence edge is 2.91 eV below one group's measured value, and the barrier for holes is 1.12 eV above one group's measured value. Nitrogen moves the valence edge, and this design may miss by another amount.", "quench_ps": 13.8, "partly_crystallised": false, "strongest_bragg_peak_of_the_cations": 0.295, "barriers_ev": {"electrons": null, "holes": -0.092}, "r2scan_gap_at_one_k_point_ev": 0.63, "largest_force_left_ev_angstrom": 0.645, "structure_from_learned_potential": {"lattice_angstrom": [[9.567, 5.524, 0.0], [-9.567, 5.524, 0.0], [0.0, 0.0, 48.84]], "sites_fractional": [["Ga", 0.0043, 0.5053, 0.5771], ["Ga", 0.1669, 0.8329, 0.5692], ["Ga", 0.9994, 0.0029, 0.5753], ["Ga", 0.1611, 0.3336, 0.5732], ["Ga", 0.3357, 0.6654, 0.5786], ["Ga", 0.3288, 0.1662, 0.5755], ["Ga", 0.4967, 0.4973, 0.5757], ["Ga", 0.6643, 0.8356, 0.5745], ["Ga", 0.4974, 0.9972, 0.5749], ["Ga", 0.6621, 0.3325, 0.573], ["Ga", 0.831, 0.6663, 0.5727], ["Ga", 0.8295, 0.1696, 0.5745], ["N", 0.1696, 0.6677, 0.5616], ["N", 0.3331, 0.0, 0.5609], ["N", 0.1618, 0.1659, 0.5609], ["N", 0.3324, 0.4991, 0.5619], ["N", 0.4979, 0.8324, 0.5615], ["N", 0.4968, 0.3337, 0.561], ["N", 0.663, 0.6667, 0.5619], ["N", 0.8325, 0.0023, 0.562], ["N", 0.6625, 0.1653, 0.5613], ["N", 0.8332, 0.4997, 0.5614], ["N", 0.9998, 0.8357, 0.5616], ["N", 0.9951, 0.3356, 0.5612], ["Ga", 0.1674, 0.6649, 0.5213], ["Ga", 0.3349, 0.0014, 0.5207], ["Ga", 0.1662, 0.1667, 0.5213], ["Ga", 0.3337, 0.5005, 0.5219], ["Ga", 0.499, 0.8326, 0.5218], ["Ga", 0.4995, 0.3339, 0.5213], ["Ga", 0.6651, 0.6663, 0.5215], ["Ga", 0.8332, 0.0004, 0.5216], ["Ga", 0.6662, 0.1663, 0.5212], ["Ga", 0.834, 0.4994, 0.5215], ["Ga", 0.9992, 0.8341, 0.5206], ["Ga", 0.9992, 0.3338, 0.5215], ["N", 0.0, 0.5, 0.5082], ["N", 0.1667, 0.8333, 0.5082], ["N", 0.0, 0.0, 0.5082], ["N", 0.1667, 0.3333, 0.5082], ["N", 0.3333, 0.6667, 0.5082], ["N", 0.3333, 0.1667, 0.5082], ["N", 0.5, 0.5, 0.5082], ["N", 0.6667, 0.8333, 0.5082], ["N", 0.5, 0.0, 0.5082], ["N", 0.6667, 0.3333, 0.5082], ["N", 0.8333, 0.6667, 0.5082], ["N", 0.8333, 0.1667, 0.5082], ["Ga", 0.0, 0.5, 0.4681], ["Ga", 0.1667, 0.8333, 0.4681], ["Ga", 0.0, 0.0, 0.4681], ["Ga", 0.1667, 0.3333, 0.4681], ["Ga", 0.3333, 0.6667, 0.4681], ["Ga", 0.3333, 0.1667, 0.4681], ["Ga", 0.5, 0.5, 0.4681], ["Ga", 0.6667, 0.8333, 0.4681], ["Ga", 0.5, 0.0, 0.4681], ["Ga", 0.6667, 0.3333, 0.4681], ["Ga", 0.8333, 0.6667, 0.4681], ["Ga", 0.8333, 0.1667, 0.4681], ["N", 0.1667, 0.6667, 0.455], ["N", 0.3333, 1.0, 0.455], ["N", 0.1667, 0.1667, 0.455], ["N", 0.3333, 0.5, 0.455], ["N", 0.5, 0.8333, 0.455], ["N", 0.5, 0.3333, 0.455], ["N", 0.6667, 0.6667, 0.455], ["N", 0.8333, 1.0, 0.455], ["N", 0.6667, 0.1667, 0.455], ["N", 0.8333, 0.5, 0.455], ["N", 0.0, 0.8333, 0.455], ["N", 1.0, 0.3333, 0.455], ["Ga", 0.1667, 0.6667, 0.4149], ["Ga", 0.3333, 1.0, 0.4149], ["Ga", 0.1667, 0.1667, 0.4149], ["Ga", 0.3333, 0.5, 0.4149], ["Ga", 0.5, 0.8333, 0.4149], ["Ga", 0.5, 0.3333, 0.4149], ["Ga", 0.6667, 0.6667, 0.4149], ["Ga", 0.8333, 1.0, 0.4149], ["Ga", 0.6667, 0.1667, 0.4149], ["Ga", 0.8333, 0.5, 0.4149], ["Ga", 0.0, 0.8333, 0.4149], ["Ga", 1.0, 0.3333, 0.4149], ["N", 0.0, 0.5, 0.4018], ["N", 0.1667, 0.8333, 0.4018], ["N", 0.0, 0.0, 0.4018], ["N", 0.1667, 0.3333, 0.4018], ["N", 0.3333, 0.6667, 0.4018], ["N", 0.3333, 0.1667, 0.4018], ["N", 0.5, 0.5, 0.4018], ["N", 0.6667, 0.8333, 0.4018], ["N", 0.5, 0.0, 0.4018], ["N", 0.6667, 0.3333, 0.4018], ["N", 0.8333, 0.6667, 0.4018], ["N", 0.8333, 0.1667, 0.4018], ["Ga", 0.0, 0.5, 0.3618], ["Ga", 0.1667, 0.8333, 0.3618], ["Ga", 0.0, 0.0, 0.3618], ["Ga", 0.1667, 0.3333, 0.3618], ["Ga", 0.3333, 0.6667, 0.3618], ["Ga", 0.3333, 0.1667, 0.3618], ["Ga", 0.5, 0.5, 0.3618], ["Ga", 0.6667, 0.8333, 0.3618], ["Ga", 0.5, 0.0, 0.3618], ["Ga", 0.6667, 0.3333, 0.3618], ["Ga", 0.8333, 0.6667, 0.3618], ["Ga", 0.8333, 0.1667, 0.3618], ["N", 0.1667, 0.6667, 0.3487], ["N", 0.3333, 1.0, 0.3487], ["N", 0.1667, 0.1667, 0.3487], ["N", 0.3333, 0.5, 0.3487], ["N", 0.5, 0.8333, 0.3487], ["N", 0.5, 0.3333, 0.3487], ["N", 0.6667, 0.6667, 0.3487], ["N", 0.8333, 1.0, 0.3487], ["N", 0.6667, 0.1667, 0.3487], ["N", 0.8333, 0.5, 0.3487], ["N", 0.0, 0.8333, 0.3487], ["N", 1.0, 0.3333, 0.3487], ["H", 0.3333, 1.0, 0.3278], ["H", 0.1667, 0.1667, 0.3278], ["H", 0.3333, 0.5, 0.3278], ["H", 0.5, 0.8333, 0.3278], ["H", 0.6667, 0.6667, 0.3278], ["H", 0.6667, 0.1667, 0.3278], ["H", 0.8333, 0.5, 0.3278], ["H", 0.0, 0.8333, 0.3278], ["H", 1.0, 0.3333, 0.3278], ["Ga", 0.9962, 0.4952, 0.9998], ["Ga", 0.1632, 0.8316, 0.0014], ["Ga", 0.0039, 0.0028, 0.9995], ["Ga", 0.1717, 0.3387, 0.0002], ["Ga", 0.3327, 0.6662, 0.9988], ["Ga", 0.337, 0.1694, 0.0083], ["Ga", 0.5052, 0.5037, 0.0003], ["Ga", 0.671, 0.8325, 0.0005], ["Ga", 0.5015, 0.9972, 0.0016], ["Ga", 0.6692, 0.3308, 0.9953], ["Ga", 0.8324, 0.6634, 0.0002], ["Ga", 0.8327, 0.164, 0.0021], ["N", 0.1654, 0.6647, 0.0126], ["N", 0.3327, 0.9988, 0.0136], ["N", 0.169, 0.1697, 0.0134], ["N", 0.3369, 0.503, 0.013], ["N", 0.5001, 0.8297, 0.0132], ["N", 0.5051, 0.3354, 0.0129], ["N", 0.6696, 0.6668, 0.014], ["N", 0.8372, 0.9991, 0.0137], ["N", 0.6656, 0.1662, 0.0135], ["N", 0.8314, 0.496, 0.0127], ["N", 0.9987, 0.8341, 0.0133], ["N", 0.0025, 0.3326, 0.0134], ["Ga", 0.1665, 0.6654, 0.0529], ["Ga", 0.3334, 0.998, 0.0545], ["Ga", 0.1645, 0.1669, 0.0542], ["Ga", 0.3341, 0.5009, 0.053], ["Ga", 0.5001, 0.832, 0.0532], ["Ga", 0.5042, 0.3365, 0.0537], ["Ga", 0.6676, 0.6672, 0.0535], ["Ga", 0.8336, 0.9995, 0.0534], ["Ga", 0.6667, 0.1678, 0.0531], ["Ga", 0.8328, 0.4991, 0.0526], ["Ga", 0.999, 0.8332, 0.0532], ["Ga", 0.0003, 0.3337, 0.0533], ["N", 0.0, 0.5, 0.0663], ["N", 0.1667, 0.8333, 0.0663], ["N", 0.0, 0.0, 0.0663], ["N", 0.1667, 0.3333, 0.0663], ["N", 0.3333, 0.6667, 0.0663], ["N", 0.3333, 0.1667, 0.0663], ["N", 0.5, 0.5, 0.0663], ["N", 0.6667, 0.8333, 0.0663], ["N", 0.5, 0.0, 0.0663], ["N", 0.6667, 0.3333, 0.0663], ["N", 0.8333, 0.6667, 0.0663], ["N", 0.8333, 0.1667, 0.0663], ["Ga", 0.0, 0.5, 0.1064], ["Ga", 0.1667, 0.8333, 0.1064], ["Ga", 0.0, 0.0, 0.1064], ["Ga", 0.1667, 0.3333, 0.1064], ["Ga", 0.3333, 0.6667, 0.1064], ["Ga", 0.3333, 0.1667, 0.1064], ["Ga", 0.5, 0.5, 0.1064], ["Ga", 0.6667, 0.8333, 0.1064], ["Ga", 0.5, 0.0, 0.1064], ["Ga", 0.6667, 0.3333, 0.1064], ["Ga", 0.8333, 0.6667, 0.1064], ["Ga", 0.8333, 0.1667, 0.1064], ["N", 0.1667, 0.6667, 0.1195], ["N", 0.3333, 1.0, 0.1195], ["N", 0.1667, 0.1667, 0.1195], ["N", 0.3333, 0.5, 0.1195], ["N", 0.5, 0.8333, 0.1195], ["N", 0.5, 0.3333, 0.1195], ["N", 0.6667, 0.6667, 0.1195], ["N", 0.8333, 1.0, 0.1195], ["N", 0.6667, 0.1667, 0.1195], ["N", 0.8333, 0.5, 0.1195], ["N", 0.0, 0.8333, 0.1195], ["N", 1.0, 0.3333, 0.1195], ["Ga", 0.1667, 0.6667, 0.1595], ["Ga", 0.3333, 1.0, 0.1595], ["Ga", 0.1667, 0.1667, 0.1595], ["Ga", 0.3333, 0.5, 0.1595], ["Ga", 0.5, 0.8333, 0.1595], ["Ga", 0.5, 0.3333, 0.1595], ["Ga", 0.6667, 0.6667, 0.1595], ["Ga", 0.8333, 1.0, 0.1595], ["Ga", 0.6667, 0.1667, 0.1595], ["Ga", 0.8333, 0.5, 0.1595], ["Ga", 0.0, 0.8333, 0.1595], ["Ga", 1.0, 0.3333, 0.1595], ["N", 0.0, 0.5, 0.1726], ["N", 0.1667, 0.8333, 0.1726], ["N", 0.0, 0.0, 0.1726], ["N", 0.1667, 0.3333, 0.1726], ["N", 0.3333, 0.6667, 0.1726], ["N", 0.3333, 0.1667, 0.1726], ["N", 0.5, 0.5, 0.1726], ["N", 0.6667, 0.8333, 0.1726], ["N", 0.5, 0.0, 0.1726], ["N", 0.6667, 0.3333, 0.1726], ["N", 0.8333, 0.6667, 0.1726], ["N", 0.8333, 0.1667, 0.1726], ["Ga", 0.0, 0.5, 0.2127], ["Ga", 0.1667, 0.8333, 0.2127], ["Ga", 0.0, 0.0, 0.2127], ["Ga", 0.1667, 0.3333, 0.2127], ["Ga", 0.3333, 0.6667, 0.2127], ["Ga", 0.3333, 0.1667, 0.2127], ["Ga", 0.5, 0.5, 0.2127], ["Ga", 0.6667, 0.8333, 0.2127], ["Ga", 0.5, 0.0, 0.2127], ["Ga", 0.6667, 0.3333, 0.2127], ["Ga", 0.8333, 0.6667, 0.2127], ["Ga", 0.8333, 0.1667, 0.2127], ["N", 0.1667, 0.6667, 0.2258], ["N", 0.3333, 1.0, 0.2258], ["N", 0.1667, 0.1667, 0.2258], ["N", 0.3333, 0.5, 0.2258], ["N", 0.5, 0.8333, 0.2258], ["N", 0.5, 0.3333, 0.2258], ["N", 0.6667, 0.6667, 0.2258], ["N", 0.8333, 1.0, 0.2258], ["N", 0.6667, 0.1667, 0.2258], ["N", 0.8333, 0.5, 0.2258], ["N", 0.0, 0.8333, 0.2258], ["N", 1.0, 0.3333, 0.2258], ["H", 0.3333, 1.0, 0.2467], ["H", 0.1667, 0.1667, 0.2467], ["H", 0.3333, 0.5, 0.2467], ["H", 0.5, 0.8333, 0.2467], ["H", 0.6667, 0.6667, 0.2467], ["H", 0.6667, 0.1667, 0.2467], ["H", 0.8333, 0.5, 0.2467], ["H", 0.0, 0.8333, 0.2467], ["H", 1.0, 0.3333, 0.2467], ["Mg", 0.3557, 0.7237, 0.6901], ["N", 0.125, 0.0288, 0.7022], ["Mg", 0.6598, 0.3148, 0.6845], ["Mg", 0.5016, 0.969, 0.7392], ["O", 0.6787, 0.8354, 0.9629], ["Mg", 0.4656, 0.4358, 0.7207], ["Mg", 0.1625, 0.2002, 0.9376], ["N", 0.5386, 0.8619, 0.6721], ["Mg", 0.1359, 0.1989, 0.7368], ["Mg", 0.1066, 0.8864, 0.8357], ["O", 0.4951, 0.6795, 0.9175], ["Mg", 0.324, 0.1441, 0.8911], ["O", 0.1921, 0.3625, 0.7676], ["Mg", 0.014, 0.5577, 0.8769], ["Mg", 0.9354, 0.9005, 0.7278], ["O", 0.9257, 0.7413, 0.7512], ["O", 0.9915, 0.9995, 0.6143], ["O", 0.8909, 0.2742, 0.7743], ["Mg", 0.6577, 0.9897, 0.8473], ["O", 0.0053, 0.9769, 0.8177], ["O", 0.3853, 0.5663, 0.7101], ["O", 0.5494, 0.1158, 0.7698], ["Mg", 0.2157, 0.4327, 0.6895], ["O", 0.5042, 0.4951, 0.6156], ["O", 0.1792, 0.3508, 0.9621], ["Mg", 0.9953, 0.5373, 0.6764], ["Mg", 0.6562, 0.8445, 0.8933], ["Mg", 0.1261, 0.826, 0.8924], ["Mg", 0.9696, 0.0159, 0.8914], ["Mg", 0.3205, 0.6161, 0.7729], ["O", 0.1401, 0.0501, 0.8714], ["O", 0.7465, 0.4427, 0.7695], ["Mg", 0.6234, 0.4714, 0.7983], ["O", 0.4887, 0.9839, 0.964], ["Mg", 0.8438, 0.2053, 0.6895], ["O", 0.8321, 0.158, 0.9647], ["O", 0.343, 0.2451, 0.7393], ["N", 0.321, 0.8919, 0.7124], ["Mg", 0.3606, 0.502, 0.9426], ["O", 0.6787, 0.5309, 0.9125], ["Mg", 0.4914, 0.4267, 0.8854], ["Mg", 0.3187, 0.1776, 0.6771], ["O", 0.8762, 0.3494, 0.876], ["N", 0.5367, 0.5587, 0.7619], ["O", 0.7396, 0.7775, 0.7144], ["O", 0.7015, 0.746, 0.8658], ["Mg", 0.2025, 0.8051, 0.7877], ["Mg", 0.7261, 0.5862, 0.7451], ["Mg", 0.3317, 0.9828, 0.9462], ["Mg", 0.8369, 0.5122, 0.9399], ["N", 0.9788, 0.7216, 0.8639], ["Mg", 0.3727, 0.1016, 0.7829], ["Mg", 0.4835, 0.9717, 0.894], ["Mg", 0.9843, 0.3363, 0.6276], ["O", 0.9903, 0.6822, 0.6974], ["Mg", 0.5494, 0.707, 0.7308], ["Mg", 0.5037, 0.8336, 0.631], ["Mg", 0.0232, 0.2083, 0.7882], ["Mg", 0.0586, 0.4173, 0.7525], ["Mg", 0.6746, 0.6732, 0.9414], ["N", 0.3395, 0.9417, 0.8185], ["Mg", 0.8268, 0.1244, 0.7453], ["N", 0.9586, 0.0477, 0.7577], ["O", 0.1431, 0.3256, 0.6112], ["O", 0.0769, 0.2936, 0.827], ["O", 0.8174, 0.168, 0.6136], ["Mg", 0.5136, 0.8293, 0.9449], ["N", 0.3511, 0.3054, 0.9186], ["N", 0.8596, 0.0577, 0.8623], ["O", 0.4989, 0.9968, 0.6131], ["N", 0.0078, 0.5147, 0.6154], ["N", 0.3215, 0.1587, 0.6126], ["Mg", 0.3353, 0.7705, 0.8388], ["O", 0.6723, 0.8422, 0.6129], ["Mg", 0.4887, 0.3132, 0.6286], ["Mg", 0.5489, 0.9848, 0.7992], ["Mg", 0.3177, 0.4738, 0.6297], ["O", 0.6609, 0.3346, 0.6117], ["Mg", 0.8362, 0.1674, 0.8947], ["O", 0.7943, 0.7555, 0.6588], ["O", 0.4913, 0.8364, 0.8681], ["O", 0.0252, 0.0184, 0.9616], ["O", 0.9865, 0.1729, 0.9193], ["N", 0.6603, 0.0128, 0.9157], ["Mg", 0.89, 0.2431, 0.8422], ["Mg", 0.7035, 0.3269, 0.8573], ["Mg", 0.7207, 0.8671, 0.6796], ["Mg", 0.86, 0.6423, 0.8295], ["Mg", 0.5477, 0.6638, 0.8379], ["N", 0.4951, 0.1731, 0.6618], ["Mg", 0.5033, 0.016, 0.6856], ["Mg", 0.1481, 0.8652, 0.6827], ["Mg", 0.3698, 0.3648, 0.773], ["Mg", 0.2687, 0.0383, 0.7292], ["Mg", 0.1478, 0.6645, 0.9472], ["O", 0.018, 0.7424, 0.8043], ["Mg", 0.0093, 0.906, 0.78], ["O", 0.7528, 0.4441, 0.8246], ["N", 0.3123, 0.9658, 0.9071], ["O", 0.518, 0.514, 0.963], ["Mg", 0.9962, 0.3151, 0.949], ["O", 0.2056, 0.6033, 0.8646], ["O", 0.9952, 0.4857, 0.9614], ["Mg", 0.6704, 0.6752, 0.6267], ["O", 0.8406, 0.3522, 0.6654], ["O", 0.3671, 0.636, 0.8138], ["Mg", 0.8301, 0.4988, 0.6213], ["N", 0.1584, 0.8373, 0.6423], ["O", 0.161, 0.8379, 0.9633], ["Mg", 0.1189, 0.7384, 0.7312], ["N", 0.6565, 0.4527, 0.7108], ["N", 0.1365, 0.6228, 0.7626], ["Mg", 0.3774, 0.6376, 0.8841], ["O", 0.6408, 0.8771, 0.8157], ["Mg", 0.1831, 0.6695, 0.6327], ["Mg", 0.0656, 0.1278, 0.8437], ["N", 0.681, 0.1428, 0.717], ["O", 0.3248, 0.6664, 0.9602], ["O", 0.0387, 0.2867, 0.712], ["Mg", 0.7915, 0.65, 0.6919], ["Mg", 0.9738, 0.8253, 0.6325], ["Mg", 0.648, 0.1706, 0.6303], ["O", 0.5032, 0.2605, 0.8685], ["O", 0.4072, 0.5086, 0.8614], ["O", 0.7026, 0.6703, 0.8132], ["O", 0.1817, 0.5734, 0.672], ["Mg", 0.4681, 0.1577, 0.833], ["O", 0.8698, 0.0677, 0.6677], ["Mg", 0.8311, 0.0103, 0.6285], ["O", 0.2054, 0.9579, 0.7657], ["Mg", 0.6103, 0.7419, 0.7857], ["Mg", 0.3394, 0.0079, 0.6305], ["Mg", 0.057, 0.143, 0.6822], ["O", 0.0221, 0.652, 0.9171], ["O", 0.5097, 0.8158, 0.7603], ["O", 0.8606, 0.8526, 0.9168], ["Mg", 0.8136, 0.692, 0.8884], ["N", 0.2387, 0.2989, 0.6635], ["N", 0.6691, 0.1605, 0.8304], ["Mg", 0.7417, 0.2944, 0.7958], ["Mg", 0.5367, 0.3747, 0.9389], ["Mg", 0.8111, 0.8776, 0.8334], ["O", 0.4393, 0.2804, 0.8019], ["Mg", 0.6607, 0.1409, 0.9472], ["Mg", 0.2404, 0.4754, 0.8379], ["N", 0.6678, 0.3229, 0.9571], ["O", 0.8354, 0.6673, 0.9624], ["Mg", 0.1657, 0.1756, 0.6261], ["N", 0.3438, 0.6594, 0.6163], ["Mg", 0.9443, 0.6001, 0.775], ["Mg", 0.8376, 0.0036, 0.9432], ["O", 0.8286, 0.6654, 0.6106], ["Mg", 0.9891, 0.8343, 0.9462], ["Mg", 0.6545, 0.2901, 0.7406]]}, "structure_after_r2scan": {"lattice_angstrom": [[9.567, 5.524, 0.0], [-9.567, 5.524, 0.0], [0.0, 0.0, 48.84]], "sites_fractional": [["Ga", 0.0045, 0.5029, 0.5772], ["Ga", 0.1675, 0.8324, 0.5712], ["Ga", 1.0, 0.0016, 0.5752], ["Ga", 0.1611, 0.3318, 0.5738], ["Ga", 0.3364, 0.6634, 0.5779], ["Ga", 0.3297, 0.165, 0.5748], ["Ga", 0.4961, 0.4952, 0.5758], ["Ga", 0.6651, 0.8338, 0.574], ["Ga", 0.4982, 0.996, 0.5744], ["Ga", 0.6621, 0.3308, 0.5729], ["Ga", 0.8312, 0.6657, 0.5719], ["Ga", 0.83, 0.1673, 0.5745], ["N", 0.1693, 0.6668, 0.5618], ["N", 0.3332, 0.9978, 0.5608], ["N", 0.1618, 0.1652, 0.5608], ["N", 0.3319, 0.4961, 0.5617], ["N", 0.4991, 0.8315, 0.5612], ["N", 0.4983, 0.3334, 0.5608], ["N", 0.6621, 0.6647, 0.5615], ["N", 0.8333, 0.0009, 0.5618], ["N", 0.6634, 0.1645, 0.5612], ["N", 0.8335, 0.4985, 0.5614], ["N", 0.0008, 0.8352, 0.5616], ["N", 0.9956, 0.3337, 0.5614], ["Ga", 0.1674, 0.6656, 0.5217], ["Ga", 0.3342, 0.0005, 0.521], ["Ga", 0.1661, 0.1669, 0.5215], ["Ga", 0.3335, 0.4998, 0.522], ["Ga", 0.4991, 0.8325, 0.5217], ["Ga", 0.4996, 0.334, 0.5213], ["Ga", 0.6646, 0.6658, 0.5215], ["Ga", 0.8335, 0.0004, 0.5217], ["Ga", 0.6663, 0.1662, 0.5213], ["Ga", 0.8341, 0.4991, 0.5216], ["Ga", 0.0003, 0.8345, 0.5209], ["Ga", 0.9995, 0.3337, 0.5217], ["N", 0.0, 0.5, 0.5082], ["N", 0.1667, 0.8333, 0.5082], ["N", 0.0, 0.0, 0.5082], ["N", 0.1667, 0.3333, 0.5082], ["N", 0.3333, 0.6667, 0.5082], ["N", 0.3333, 0.1667, 0.5082], ["N", 0.5, 0.5, 0.5082], ["N", 0.6667, 0.8333, 0.5082], ["N", 0.5, 0.0, 0.5082], ["N", 0.6667, 0.3333, 0.5082], ["N", 0.8333, 0.6667, 0.5082], ["N", 0.8333, 0.1667, 0.5082], ["Ga", 0.0, 0.5, 0.4681], ["Ga", 0.1667, 0.8333, 0.4681], ["Ga", 0.0, 0.0, 0.4681], ["Ga", 0.1667, 0.3333, 0.4681], ["Ga", 0.3333, 0.6667, 0.4681], ["Ga", 0.3333, 0.1667, 0.4681], ["Ga", 0.5, 0.5, 0.4681], ["Ga", 0.6667, 0.8333, 0.4681], ["Ga", 0.5, 0.0, 0.4681], ["Ga", 0.6667, 0.3333, 0.4681], ["Ga", 0.8333, 0.6667, 0.4681], ["Ga", 0.8333, 0.1667, 0.4681], ["N", 0.1667, 0.6667, 0.455], ["N", 0.3333, 1.0, 0.455], ["N", 0.1667, 0.1667, 0.455], ["N", 0.3333, 0.5, 0.455], ["N", 0.5, 0.8333, 0.455], ["N", 0.5, 0.3333, 0.455], ["N", 0.6667, 0.6667, 0.455], ["N", 0.8333, 1.0, 0.455], ["N", 0.6667, 0.1667, 0.455], ["N", 0.8333, 0.5, 0.455], ["N", 0.0, 0.8333, 0.455], ["N", 1.0, 0.3333, 0.455], ["Ga", 0.1667, 0.6667, 0.4149], ["Ga", 0.3333, 1.0, 0.4149], ["Ga", 0.1667, 0.1667, 0.4149], ["Ga", 0.3333, 0.5, 0.4149], ["Ga", 0.5, 0.8333, 0.4149], ["Ga", 0.5, 0.3333, 0.4149], ["Ga", 0.6667, 0.6667, 0.4149], ["Ga", 0.8333, 1.0, 0.4149], ["Ga", 0.6667, 0.1667, 0.4149], ["Ga", 0.8333, 0.5, 0.4149], ["Ga", 0.0, 0.8333, 0.4149], ["Ga", 1.0, 0.3333, 0.4149], ["N", 0.0, 0.5, 0.4018], ["N", 0.1667, 0.8333, 0.4018], ["N", 0.0, 0.0, 0.4018], ["N", 0.1667, 0.3333, 0.4018], ["N", 0.3333, 0.6667, 0.4018], ["N", 0.3333, 0.1667, 0.4018], ["N", 0.5, 0.5, 0.4018], ["N", 0.6667, 0.8333, 0.4018], ["N", 0.5, 0.0, 0.4018], ["N", 0.6667, 0.3333, 0.4018], ["N", 0.8333, 0.6667, 0.4018], ["N", 0.8333, 0.1667, 0.4018], ["Ga", 0.0, 0.5, 0.3618], ["Ga", 0.1667, 0.8333, 0.3618], ["Ga", 0.0, 0.0, 0.3618], ["Ga", 0.1667, 0.3333, 0.3618], ["Ga", 0.3333, 0.6667, 0.3618], ["Ga", 0.3333, 0.1667, 0.3618], ["Ga", 0.5, 0.5, 0.3618], ["Ga", 0.6667, 0.8333, 0.3618], ["Ga", 0.5, 0.0, 0.3618], ["Ga", 0.6667, 0.3333, 0.3618], ["Ga", 0.8333, 0.6667, 0.3618], ["Ga", 0.8333, 0.1667, 0.3618], ["N", 0.1667, 0.6667, 0.3487], ["N", 0.3333, 1.0, 0.3487], ["N", 0.1667, 0.1667, 0.3487], ["N", 0.3333, 0.5, 0.3487], ["N", 0.5, 0.8333, 0.3487], ["N", 0.5, 0.3333, 0.3487], ["N", 0.6667, 0.6667, 0.3487], ["N", 0.8333, 1.0, 0.3487], ["N", 0.6667, 0.1667, 0.3487], ["N", 0.8333, 0.5, 0.3487], ["N", 0.0, 0.8333, 0.3487], ["N", 1.0, 0.3333, 0.3487], ["H", 0.3333, 1.0, 0.3278], ["H", 0.1667, 0.1667, 0.3278], ["H", 0.3333, 0.5, 0.3278], ["H", 0.5, 0.8333, 0.3278], ["H", 0.6667, 0.6667, 0.3278], ["H", 0.6667, 0.1667, 0.3278], ["H", 0.8333, 0.5, 0.3278], ["H", 0.0, 0.8333, 0.3278], ["H", 1.0, 0.3333, 0.3278], ["Ga", 0.0011, 0.5031, 0.9978], ["Ga", 0.1652, 0.8387, 0.0005], ["Ga", 0.0015, 0.0028, 0.9992], ["Ga", 0.1727, 0.3417, 0.9995], ["Ga", 0.3326, 0.6744, 0.9993], ["Ga", 0.3377, 0.1719, 0.0066], ["Ga", 0.505, 0.5048, 0.0004], ["Ga", 0.6685, 0.8347, 0.0003], ["Ga", 0.5021, 0.0029, 0.0004], ["Ga", 0.6742, 0.3337, 0.9956], ["Ga", 0.8312, 0.6666, 0.0009], ["Ga", 0.8337, 0.167, 0.0012], ["N", 0.1653, 0.6705, 0.0125], ["N", 0.3346, 0.003, 0.0138], ["N", 0.1691, 0.1721, 0.0126], ["N", 0.3369, 0.5072, 0.0125], ["N", 0.5007, 0.8357, 0.0132], ["N", 0.5064, 0.3376, 0.0127], ["N", 0.6672, 0.6691, 0.0142], ["N", 0.8363, 0.0015, 0.0135], ["N", 0.6677, 0.1683, 0.0134], ["N", 0.8359, 0.5008, 0.0125], ["N", 0.9992, 0.8369, 0.0135], ["N", 0.004, 0.3378, 0.0123], ["Ga", 0.1659, 0.6662, 0.0527], ["Ga", 0.3337, 0.9988, 0.054], ["Ga", 0.165, 0.1672, 0.0536], ["Ga", 0.334, 0.5015, 0.0527], ["Ga", 0.5002, 0.8333, 0.053], ["Ga", 0.5038, 0.3361, 0.0533], ["Ga", 0.6671, 0.6675, 0.0535], ["Ga", 0.8334, 0.9999, 0.0531], ["Ga", 0.6667, 0.1676, 0.0529], ["Ga", 0.8338, 0.4995, 0.0523], ["Ga", 0.9993, 0.8335, 0.0531], ["Ga", 0.0004, 0.3346, 0.0526], ["N", 0.0, 0.5, 0.0663], ["N", 0.1667, 0.8333, 0.0663], ["N", 0.0, 0.0, 0.0663], ["N", 0.1667, 0.3333, 0.0663], ["N", 0.3333, 0.6667, 0.0663], ["N", 0.3333, 0.1667, 0.0663], ["N", 0.5, 0.5, 0.0663], ["N", 0.6667, 0.8333, 0.0663], ["N", 0.5, 0.0, 0.0663], ["N", 0.6667, 0.3333, 0.0663], ["N", 0.8333, 0.6667, 0.0663], ["N", 0.8333, 0.1667, 0.0663], ["Ga", 0.0, 0.5, 0.1064], ["Ga", 0.1667, 0.8333, 0.1064], ["Ga", 0.0, 0.0, 0.1064], ["Ga", 0.1667, 0.3333, 0.1064], ["Ga", 0.3333, 0.6667, 0.1064], ["Ga", 0.3333, 0.1667, 0.1064], ["Ga", 0.5, 0.5, 0.1064], ["Ga", 0.6667, 0.8333, 0.1064], ["Ga", 0.5, 0.0, 0.1064], ["Ga", 0.6667, 0.3333, 0.1064], ["Ga", 0.8333, 0.6667, 0.1064], ["Ga", 0.8333, 0.1667, 0.1064], ["N", 0.1667, 0.6667, 0.1195], ["N", 0.3333, 1.0, 0.1195], ["N", 0.1667, 0.1667, 0.1195], ["N", 0.3333, 0.5, 0.1195], ["N", 0.5, 0.8333, 0.1195], ["N", 0.5, 0.3333, 0.1195], ["N", 0.6667, 0.6667, 0.1195], ["N", 0.8333, 1.0, 0.1195], ["N", 0.6667, 0.1667, 0.1195], ["N", 0.8333, 0.5, 0.1195], ["N", 0.0, 0.8333, 0.1195], ["N", 1.0, 0.3333, 0.1195], ["Ga", 0.1667, 0.6667, 0.1595], ["Ga", 0.3333, 1.0, 0.1595], ["Ga", 0.1667, 0.1667, 0.1595], ["Ga", 0.3333, 0.5, 0.1595], ["Ga", 0.5, 0.8333, 0.1595], ["Ga", 0.5, 0.3333, 0.1595], ["Ga", 0.6667, 0.6667, 0.1595], ["Ga", 0.8333, 1.0, 0.1595], ["Ga", 0.6667, 0.1667, 0.1595], ["Ga", 0.8333, 0.5, 0.1595], ["Ga", 0.0, 0.8333, 0.1595], ["Ga", 1.0, 0.3333, 0.1595], ["N", 0.0, 0.5, 0.1726], ["N", 0.1667, 0.8333, 0.1726], ["N", 0.0, 0.0, 0.1726], ["N", 0.1667, 0.3333, 0.1726], ["N", 0.3333, 0.6667, 0.1726], ["N", 0.3333, 0.1667, 0.1726], ["N", 0.5, 0.5, 0.1726], ["N", 0.6667, 0.8333, 0.1726], ["N", 0.5, 0.0, 0.1726], ["N", 0.6667, 0.3333, 0.1726], ["N", 0.8333, 0.6667, 0.1726], ["N", 0.8333, 0.1667, 0.1726], ["Ga", 0.0, 0.5, 0.2127], ["Ga", 0.1667, 0.8333, 0.2127], ["Ga", 0.0, 0.0, 0.2127], ["Ga", 0.1667, 0.3333, 0.2127], ["Ga", 0.3333, 0.6667, 0.2127], ["Ga", 0.3333, 0.1667, 0.2127], ["Ga", 0.5, 0.5, 0.2127], ["Ga", 0.6667, 0.8333, 0.2127], ["Ga", 0.5, 0.0, 0.2127], ["Ga", 0.6667, 0.3333, 0.2127], ["Ga", 0.8333, 0.6667, 0.2127], ["Ga", 0.8333, 0.1667, 0.2127], ["N", 0.1667, 0.6667, 0.2258], ["N", 0.3333, 1.0, 0.2258], ["N", 0.1667, 0.1667, 0.2258], ["N", 0.3333, 0.5, 0.2258], ["N", 0.5, 0.8333, 0.2258], ["N", 0.5, 0.3333, 0.2258], ["N", 0.6667, 0.6667, 0.2258], ["N", 0.8333, 1.0, 0.2258], ["N", 0.6667, 0.1667, 0.2258], ["N", 0.8333, 0.5, 0.2258], ["N", 0.0, 0.8333, 0.2258], ["N", 1.0, 0.3333, 0.2258], ["H", 0.3333, 1.0, 0.2467], ["H", 0.1667, 0.1667, 0.2467], ["H", 0.3333, 0.5, 0.2467], ["H", 0.5, 0.8333, 0.2467], ["H", 0.6667, 0.6667, 0.2467], ["H", 0.6667, 0.1667, 0.2467], ["H", 0.8333, 0.5, 0.2467], ["H", 0.0, 0.8333, 0.2467], ["H", 1.0, 0.3333, 0.2467], ["Mg", 0.3653, 0.7143, 0.6891], ["N", 0.1301, 0.0142, 0.7016], ["Mg", 0.6642, 0.2959, 0.6848], ["Mg", 0.5199, 0.9697, 0.7365], ["O", 0.6684, 0.8346, 0.9628], ["Mg", 0.4727, 0.4305, 0.719], ["Mg", 0.1627, 0.1883, 0.9401], ["N", 0.5463, 0.8528, 0.6704], ["Mg", 0.1395, 0.1708, 0.7353], ["Mg", 0.1165, 0.8407, 0.8323], ["O", 0.4891, 0.6715, 0.9186], ["Mg", 0.3274, 0.0994, 0.8916], ["O", 0.196, 0.3315, 0.7662], ["Mg", 0.026, 0.5297, 0.8661], ["Mg", 0.9461, 0.8794, 0.727], ["O", 0.9321, 0.7139, 0.7492], ["O", 0.9924, 0.998, 0.6141], ["O", 0.8878, 0.228, 0.7751], ["Mg", 0.6658, 0.9641, 0.8468], ["O", 0.0153, 0.939, 0.8185], ["O", 0.3968, 0.5638, 0.7093], ["O", 0.5577, 0.1001, 0.7692], ["Mg", 0.2224, 0.4234, 0.69], ["O", 0.5029, 0.4914, 0.6154], ["O", 0.1846, 0.3558, 0.9608], ["Mg", 0.9995, 0.5201, 0.6747], ["Mg", 0.6721, 0.8294, 0.8939], ["Mg", 0.1172, 0.8152, 0.8906], ["Mg", 0.9733, 0.0075, 0.8938], ["Mg", 0.2977, 0.5403, 0.7725], ["O", 0.1364, 0.0136, 0.8756], ["O", 0.7458, 0.4181, 0.7681], ["Mg", 0.6261, 0.4382, 0.7985], ["O", 0.4896, 0.9981, 0.9628], ["Mg", 0.8449, 0.1882, 0.6915], ["O", 0.8366, 0.1632, 0.9637], ["O", 0.3536, 0.2284, 0.7355], ["N", 0.3266, 0.8725, 0.7108], ["Mg", 0.3598, 0.533, 0.9477], ["O", 0.6648, 0.5117, 0.9127], ["Mg", 0.5064, 0.3964, 0.8854], ["Mg", 0.3277, 0.1745, 0.679], ["O", 0.8879, 0.3283, 0.8713], ["N", 0.5301, 0.5398, 0.76], ["O", 0.7494, 0.767, 0.7139], ["O", 0.714, 0.7224, 0.8664], ["Mg", 0.2076, 0.7677, 0.7847], ["Mg", 0.7284, 0.5688, 0.7445], ["Mg", 0.3363, 0.0151, 0.9433], ["Mg", 0.8383, 0.5197, 0.9424], ["N", 0.9847, 0.6882, 0.8616], ["Mg", 0.3752, 0.0635, 0.7835], ["Mg", 0.4865, 0.9435, 0.8924], ["Mg", 0.9785, 0.33, 0.629], ["O", 0.9973, 0.6684, 0.6948], ["Mg", 0.564, 0.704, 0.731], ["Mg", 0.506, 0.8303, 0.6298], ["Mg", 0.0368, 0.1796, 0.7877], ["Mg", 0.0428, 0.367, 0.7489], ["Mg", 0.6657, 0.6694, 0.9415], ["N", 0.3412, 0.9063, 0.8164], ["Mg", 0.8016, 0.0422, 0.7536], ["N", 0.9733, 0.0193, 0.7583], ["O", 0.141, 0.3223, 0.6117], ["O", 0.0926, 0.2598, 0.8263], ["O", 0.8169, 0.1628, 0.6132], ["Mg", 0.5102, 0.841, 0.9438], ["N", 0.3481, 0.2169, 0.9256], ["N", 0.8679, 0.0348, 0.8616], ["O", 0.5016, 0.9946, 0.6124], ["N", 0.0053, 0.5096, 0.6156], ["N", 0.3233, 0.1575, 0.6116], ["Mg", 0.3531, 0.7424, 0.8359], ["O", 0.6751, 0.839, 0.6122], ["Mg", 0.4875, 0.3095, 0.6293], ["Mg", 0.5701, 0.9631, 0.7965], ["Mg", 0.3157, 0.4712, 0.6305], ["O", 0.6613, 0.3328, 0.6116], ["Mg", 0.843, 0.1553, 0.893], ["O", 0.7969, 0.7441, 0.6583], ["O", 0.501, 0.8103, 0.8667], ["O", 0.0123, 0.0136, 0.9614], ["O", 0.995, 0.1722, 0.9185], ["N", 0.6659, 0.008, 0.9145], ["Mg", 0.8999, 0.2124, 0.8393], ["Mg", 0.7086, 0.2941, 0.8547], ["Mg", 0.7262, 0.8557, 0.6793], ["Mg", 0.8618, 0.6124, 0.8278], ["Mg", 0.5615, 0.6348, 0.8399], ["N", 0.4948, 0.164, 0.6606], ["Mg", 0.5061, 0.0047, 0.6836], ["Mg", 0.153, 0.8536, 0.6807], ["Mg", 0.3772, 0.3322, 0.7706], ["Mg", 0.2744, 0.0155, 0.7281], ["Mg", 0.1614, 0.7033, 0.9427], ["O", 0.0223, 0.7044, 0.8018], ["Mg", 0.0162, 0.8749, 0.7792], ["O", 0.7582, 0.4135, 0.823], ["N", 0.3075, 0.9067, 0.908], ["O", 0.5078, 0.5076, 0.9627], ["Mg", 0.0007, 0.321, 0.9477], ["O", 0.2186, 0.574, 0.8603], ["O", 0.0106, 0.5038, 0.9589], ["Mg", 0.6692, 0.6707, 0.6267], ["O", 0.849, 0.3325, 0.6648], ["O", 0.3812, 0.6007, 0.8112], ["Mg", 0.8288, 0.5002, 0.6205], ["N", 0.1609, 0.8352, 0.6395], ["O", 0.1666, 0.861, 0.9632], ["Mg", 0.1252, 0.7122, 0.7286], ["N", 0.6615, 0.4434, 0.7094], ["N", 0.136, 0.5822, 0.7595], ["Mg", 0.3843, 0.6186, 0.8838], ["O", 0.6474, 0.8476, 0.816], ["Mg", 0.1847, 0.6655, 0.6315], ["Mg", 0.0712, 0.0895, 0.8444], ["N", 0.6676, 0.1386, 0.7128], ["O", 0.3256, 0.6827, 0.961], ["O", 0.0479, 0.2731, 0.7118], ["Mg", 0.7975, 0.6373, 0.6909], ["Mg", 0.9734, 0.8223, 0.632], ["Mg", 0.6495, 0.1681, 0.6301], ["O", 0.5035, 0.2243, 0.868], ["O", 0.4165, 0.4801, 0.8633], ["O", 0.7017, 0.635, 0.8129], ["O", 0.1888, 0.5614, 0.6707], ["Mg", 0.4714, 0.1179, 0.8324], ["O", 0.8742, 0.0557, 0.6683], ["Mg", 0.8312, 0.0067, 0.6289], ["O", 0.2121, 0.9272, 0.7641], ["Mg", 0.6001, 0.7053, 0.7874], ["Mg", 0.3436, 0.0091, 0.6299], ["Mg", 0.0625, 0.1319, 0.6819], ["O", 0.9932, 0.6883, 0.9206], ["O", 0.5982, 0.8656, 0.7583], ["O", 0.8413, 0.8446, 0.9171], ["Mg", 0.8262, 0.6689, 0.8904], ["N", 0.2458, 0.2912, 0.6635], ["N", 0.6706, 0.1284, 0.8284], ["Mg", 0.74, 0.2617, 0.7935], ["Mg", 0.5333, 0.3637, 0.9418], ["Mg", 0.8199, 0.8495, 0.8342], ["O", 0.4413, 0.2488, 0.8004], ["Mg", 0.6651, 0.146, 0.9457], ["Mg", 0.2561, 0.4421, 0.8374], ["N", 0.6812, 0.3301, 0.9577], ["O", 0.8231, 0.6684, 0.9637], ["Mg", 0.1689, 0.1733, 0.6263], ["N", 0.3455, 0.6559, 0.6154], ["Mg", 0.9463, 0.5681, 0.772], ["Mg", 0.8314, 0.0009, 0.9432], ["O", 0.828, 0.6654, 0.6096], ["Mg", 0.98, 0.8286, 0.9458], ["Mg", 0.6463, 0.2741, 0.739]]}, "definitions": "The barrier for holes is the channel's valence edge less the insulator's, and that for electrons is the insulator's conduction edge less the channel's. By our own rule, the glass's valence edge passes over one filled level for every 20 anions, which in oxides usually puts it 0.2 to 0.7 eV under the highest, and with nitrogen can put it further. Its conduction edge passes over up to as many empty levels that are spread over fewer than ten atoms.", "run_times": ["r²SCAN and HSE06 on the channel's crystal (4 atoms): 11 s on 16 vCPUs (Intel Xeon).", "melt, quench and vibrations of the glass with PET-MAD, 6 runs (140 atoms): 3,152 to 3,461 s each on 4 vCPUs (AMD EPYC).", "r²SCAN relaxation of the glass in the DFT code, 6 runs (140 atoms): 93 to 361 s each on 16 vCPUs (AMD EPYC).", "levels of the glass in the DFT code, once with HSE06 and twice with dielectric-dependent PBE0, 6 runs (140 atoms): 344 to 725 s each on 16 vCPUs (AMD EPYC, Intel Xeon).", "melt and quench of the insulator on the channel with PET-MAD, 10 runs (322 atoms): 1,513 to 9,881 s each on 16 vCPUs (AMD EPYC).", "r²SCAN relaxation of the stack in the DFT code, 10 runs (412 atoms): 320 to 718 s each on 16 vCPUs (AMD EPYC, Intel Xeon)."]}